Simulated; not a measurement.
{"formula": "La8Zn2Ga", "space_group": "C2/m", "property": "orbital make-up of the electronic states", "method": {"name": "r²SCAN, with Löwdin's projections of the states", "program": "our DFT code", "known_error": "In our tests on 61 crystals, our DFT code and VASP agreed within 0.05 eV on a centre and 1 point on a share nine times in ten, but another choice of orbitals often changes a share by 10 to 60% of itself, and typically moves a centre by 0.1 eV, or by 0.3 for an early metal's d and 0.7 for a metal's p."}, "notes": ["Our DFT code projects the states on free atoms' orbitals, made orthogonal by Löwdin's method, and our own script averages over energy, so counts and shares are approximate.", "A shell's centre is the mean energy of the middle 80% of its filled states, over all its element's atoms, and its marks are the means around their 10% and 90% points. Its count includes its share of the bonds, so a formally empty shell has one too.", "In our tests against measurement (in arXiv:1505.05245 and arXiv:2007.11150), r²SCAN put the d states of Zn and Cd 1.6 to 3.2 eV too high.", "Energies are from the Fermi level, and states are counted down to −12 eV, or −17 for La 5d, Zn 3d, Ga 4s and Ga 4p. A shell may have gaps between its marks, so its centre is a mean and needn't be a level. Weight in a distant band can pull a mark far out, and the centre too.", "Densities of states are of both spins, and are converged to about 5%, except beside narrow peaks and in dips. Those at the Fermi level are averaged over about 0.1 eV, so beside a steep edge they take in its tail.", "The rest of the states lies in shells that aren't named, such as most elements' outer s, or in no orbital, as between the atoms. Most metals' empty p shells aren't projected on, so their neighbours' counts and shares take in part of that weight.", "The d shell of La is wide enough to take in part of the neighbours' states, so its weight in the filled states and at the Fermi level can be too high.", "The f shell of La is empty in the free atom, so its count is mixed in from other states, and its weight in the filled states and at the Fermi level depends much on the projection."], "structure": {"cell": {"a": 18.898, "b": 5.16, "c": 7.539, "beta": 112.51}, "sites": [["La", "4i", 0.086, 0, 0.4618], ["La", "4i", 0.1718, 0, 0.9916], ["La", "4i", 0.3045, 0, 0.6808], ["La", "4i", 0.481, 0, 0.2292], ["Zn", "4i", 0.3285, 0, 0.3034], ["Ga", "2a", 0, 0, 0]], "relaxed_in": "r²SCAN", "starting_structure": "a calculated one from the Alexandria database"}, "values": {"filled_shells": {"La 5d": {"electrons_per_atom": 2.4, "centre_eV": -1.16, "lower_mark_eV": -3.4, "upper_mark_eV": -0.3}, "La 4f": {"electrons_per_atom": 0.1, "centre_eV": -0.76, "lower_mark_eV": -2.5, "upper_mark_eV": -0.1}, "Zn 3d": {"electrons_per_atom": 9.9, "centre_eV": -7.13, "lower_mark_eV": -7.2, "upper_mark_eV": -7.1}, "Ga 4s": {"electrons_per_atom": 1.2, "centre_eV": -5.94, "lower_mark_eV": -6.1, "upper_mark_eV": -5.0}, "Ga 4p": {"electrons_per_atom": 2.1, "centre_eV": -1.46, "lower_mark_eV": -2.1, "upper_mark_eV": -0.5}}, "states_at_the_fermi_level_per_eV_per_atom": 0.96, "mean_states_per_eV_per_atom_in_ranges_from_the_fermi_level": {"−1.5 to 0 eV": 1.07, "−0.3 to 0 eV": 0.89, "0 to 0.3 eV": 1.01, "0 to 1.5 eV": 1.49}, "shares_at_the_fermi_level_percent": {"La 5d": 74, "La 4f": 9, "Ga 4p": 3, "the rest": 14}, "states_at_the_fermi_level_per_eV_per_atom_of_its_element": {"La 5d": 0.97, "La 4f": 0.12, "Zn 3d": 0.015, "Ga 4s": 0.043, "Ga 4p": 0.33}}, "ground_state": {"method": "r²SCAN", "program": "our DFT code", "energy_above_hull_meV_per_atom": 28, "magnetic_order": "none"}, "notes_on_the_results": {"notes": ["Within 1.5 eV of the Fermi level the density of states, per eV and atom and averaged over about 0.1 eV, is highest (2.48) at the upper end of that range. Within 1.5 eV of the Fermi level it is lowest (0.84) at −0.25 eV."]}, "run_times": {"this_property": ["Our DFT code, r²SCAN single point with density of states (11 atoms, 245 k-points, 1,690-point k-mesh for the density of states): 2.3 min on 16 vCPUs (Intel Xeon)."]}}